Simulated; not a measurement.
{"formula": "NiPO4", "space_group": "P2_1/c", "property": "relaxed structure and formation energy", "method": {"name": "r²SCAN+U (U = 2.4 eV on Ni)", "program": "dft", "known_error": "On oxides and halides with a U in our tests, it missed measured formation enthalpies by 0.03 eV per atom and volumes by 1% on average. Its competing phases and elements may have used any of our builds. Put on one zero, their energies agreed within 0.13 meV per atom in nine of ten, but about one magnetic run in fifty ended in another state."}, "notes": ["A learned potential took the relaxation's first steps, and DFT finished it. No distortion of lower symmetry was looked for, except any that an order of spins or orbitals brings, so the crystal may be unstable against one.", "The hull is built from a list of measured and predicted phases of these elements, in the same method. Most of those were relaxed by a learned potential and then loosely by DFT, which in a few left the potential's cell as it was.", "The energies of the metals with a U, and of O₂, F₂ and Cl₂, each have a shift that is fitted to measured formation enthalpies.", "A label such as O1 counts that element's sites, in the structure's order.", "The formation energy is relative to Ni's fitted energy, black P (measured enthalpies usually start from red P or else from white P, which lies higher) and O₂'s fitted energy.", "In our tests on oxides, the gap in r²SCAN with a U missed measured ones by 0.5 eV on average, and was about as often too wide as too narrow.", "r²SCAN+U can choose the wrong magnetic order, or give one to a crystal that really has none."], "caution": "Some of these results are doubtful; see the notes after them.", "values": {"formation_energy_eV_per_atom": -1.717, "energy_above_hull_meV_per_atom": 207, "band_gap_eV": 1.69, "gap_is_direct": false, "least_direct_gap_eV": 1.74, "density_g_per_cm3": 2.79, "volume_Å3_per_atom": 15.26, "magnetic_order": "antiferromagnetic", "kind_of_order_is_decided_in_this_method": true, "net_moment_μB_per_formula_unit": 0.0, "dimensions_of_bonding": 3, "is_polar": false, "nearest_neighbours_Å": {"P–O": 1.54, "Ni–O": 1.83}, "neighbours": {"Ni": "4 O (1 at 1.83 and 3 at 1.84 Å) [NiO₄ tetrahedron]", "P": "4 O at 1.54 Å", "O1": "1 P at 1.54 Å and 1 Ni at 1.84 Å (P–O–Ni 137°)", "O2": "1 P at 1.54 Å and 1 Ni at 1.84 Å (P–O–Ni 127°)", "O3": "1 P at 1.54 Å and 1 Ni at 1.83 Å (P–O–Ni 127°)", "O4": "1 P at 1.54 Å and 1 Ni at 1.84 Å (P–O–Ni 130°)"}, "lowest_mixture_of_other_formulas": [{"formula": "Ni2P2O7", "space_group": "P2_1/c", "share_of_atoms": 0.917, "formation_energy_eV_per_atom": -2.1, "structure_is_from": "the Materials Project"}, {"formula": "O2", "share_of_atoms": 0.083}], "energy_above_that_mixture_meV_per_atom": 207}, "structure": {"cell": {"a": 4.985, "b": 9.984, "c": 8.689, "beta": 122.1}, "sites": [["Ni", "4e", 0.1673, 0.1722, 0.4654], ["P", "4e", 0.1275, 0.6012, 0.8031], ["O", "4e", 0.1275, 0.6506, 0.9706], ["O", "4e", 0.092, 0.0523, 0.2866], ["O", "4e", 0.1451, 0.1592, 0.8761], ["O", "4e", 0.4438, 0.645, 0.8266]], "relaxed_in": "r²SCAN+U (U = 2.4 eV on Ni)", "before_relaxation": {"source": "a calculated one from the Alexandria database", "space_group": "P2_1/c", "cell": {"a": 5.086, "b": 10.018, "c": 8.894, "beta": 121.57}, "sites": [["Ni", "4e", 0.1768, 0.1756, 0.4659], ["P", "4e", 0.1274, 0.6036, 0.8085], ["O", "4e", 0.1093, 0.6507, 0.9687], ["O", "4e", 0.1136, 0.051, 0.2959], ["O", "4e", 0.141, 0.1572, 0.8694], ["O", "4e", 0.4353, 0.6563, 0.8338]]}}, "notes_on_the_results": {"notes": ["Through its 4 O, Ni shares corners with 4 P. Through its 4 O, P shares corners with 4 Ni.", "Another structure of this formula, one from the Materials Project in space group P2_1/m, lies 83 meV per atom below the crystal. That structure has a formation energy of −1.801 eV per atom and 10.6 Å³ per atom, and is listed with 12 atoms in its primitive cell. On its own mesh of k-points, that structure's gap is 0.2 eV in r²SCAN+U (a full calculation may find another magnetic order, and a gap that differs by about 1 eV).", "Occupations of the d shells' natural orbitals, out of 1 for each spin, with U = 2.4 eV on Ni: Ni, majority 1.00 × 2, 0.99 × 3 and minority 1.00 × 2, 0.35, 0.30, 0.28.", "The electrons with a U may settle in several states, and this is the lowest that a search found in this cell.", "The band gap is indirect, from Γ to the zone-boundary point k = (0, 0.5, 0). The least direct gap lies at Γ. Here k is in the reciprocal axes of the conventional cell."]}, "run_times": {"relaxation_and_ground_state": ["The learned potential PET-OMat, first guess at the structure, which DFT may not use (24 atoms): 13 s on 4 vCPUs (AMD EPYC).", "r²SCAN+U single point, 13 runs (spin-polarised): from 10 s (48 atoms, 8 k-points, light settings) to 55 s (24 atoms, 108 k-points) on 16 vCPUs, summing to 4.2 min.", "r²SCAN+U single point, 10 runs (24 atoms, light settings): from 13 s (16 k-points) to 46 s (16 k-points, spin-polarised) on 4 vCPUs (Intel Xeon), summing to 5.4 min.", "r²SCAN+U search for the lowest filling of the orbitals, 2 runs (24 atoms, 8 k-points, spin-polarised, light settings): 48 s to 3.7 min each on 4 vCPUs (Intel Xeon).", "r²SCAN+U relaxation, 2 runs (24 atoms, 36 k-points, spin-polarised): 39 s (10 steps) and 56 s (8 steps) on 16 vCPUs (Intel Xeon).", "r²SCAN+U single point with band energies, 2 runs (24 atoms, 108 k-points, spin-polarised): 30 s (bands at 19 k-points) and 96 s (bands at 75 k-points) on 16 vCPUs.", "Together these used 2.8 vCPU-hours."]}}